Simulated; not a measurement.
{"formula": "LiYb(CN2)2", "space_group": "Pbcn", "property": "lattice thermal conductivity", "of": {"temperature_K": 300}, "method": {"name": "the phonons' Boltzmann equation with three-phonon, four-phonon and isotope scattering but none by spins, and wave-like tunnelling between branches, on forces from r²SCAN", "program": "The DFT code, phono3py 4.13 and FourPhonon 1.3, with our own scripts for the force constants", "known_error": "In our tests near 300 K, some in PBEsol, crystals that were too anharmonic for this method or had imaginary modes came out at 0.3 to 4 times the measured value."}, "notes": ["The crystal is taken as perfectly ordered, and any mixing of its elements on one kind of site, as in a solid solution, would usually lower the conductivity, and greatly if their masses differ widely.", "The forces are those of the ferromagnetic state that was calculated, at 0 K. Heat that the spins carry is left out, and so is their scattering of phonons. That scattering would lower the lattice's part, above all where the spins are disordered. In our test at 300 K, MnF₂, MnO and MnTe, and NiO and Fe₂O₃ with a U, came out at 0.7 to 1.4 times their measured conductivities, but Cr₂O₃ at 3.4 times.", "An element's sites are numbered in the order in which the structure lists them.", "Wavevectors q are in the reciprocal axes of the conventional cell.", "The values leave out spin–orbit coupling.", "The remaining notes are on the crystal's structure and ground state.", "r²SCAN binds trivalent Yb too weakly, by about 0.6 eV for each Yb atom beyond its usual error, and divalent YbCl₂ by 0.4, in our tests against measurement. It also puts Yb's filled 4f levels too high, which narrows the gap of a compound of divalent Yb or closes it.", "Beside the open 4f shell of trivalent Ce, Eu or Yb, the gap in r²SCAN usually opens at the 4f levels, and was 4 to 8 times too narrow in our tests on five oxides.", "r²SCAN can choose the wrong magnetic order, or give one to a crystal that really has none."], "caution": "Some of these results are doubtful; see the notes after them.", "values": {"conductivity_W_per_m_K": null}, "structure": {"cell": {"a": 9.807, "b": 6.863, "c": 5.988}, "sites": [["Li", "4c", 0, 0.108, 0.25], ["Yb", "4c", 0, 0.6376, 0.25], ["C", "8d", 0.2478, 0.1142, 0.5792], ["N", "8d", 0.1241, 0.1205, 0.5845], ["N", "8d", 0.1265, 0.3929, 0.0739]], "relaxed_in": "r²SCAN", "starting_structure": "a calculated one from the Materials Project"}, "ground_state": {"method": "r²SCAN", "program": "dft", "energy_above_hull_meV_per_atom": 0, "magnetic_order": "ferromagnetic", "kind_of_order_is_decided_in_this_method": false}, "notes_on_the_results": {"notes": ["The conductivity isn't settled, since at 300 K the calculated widths of its phonons are on average 31.0% of their frequencies, counting none as over 100%, and we trust this perturbation theory only up to 8%. Without four-phonon scattering, whose calculated rates are unsure once they are so high, the mean width would be 13.3%. The fitted force constants give no imaginary phonon.", "The solution itself came to 1.00 W/(m K), as a mean over directions. That and the figures below may be far off, and count as no values. In our tests, crystals that were too anharmonic mostly came out at 0.4 to 0.9 times their measured conductivities, but CuI at 4 times. The force constants were fitted to the forces in 22 randomly displaced supercells, without the long-range forces of Born charges, for which the crystal's gap in r²SCAN is too narrow.", "By direction, the solution came to 2.00 W/(m K) along a, 0.45 along b and 0.56 along c.", "The heat capacity is 2.25 MJ/(m³ K). In displacements as large as classical thermal motion's, the cubic forces are 16% of the harmonic ones. The strongest bonds set that figure, which says little of a loosely held atom. Over all the modes, most of which carry little heat, the phonons' widths are on average 31.0% of their frequencies, and would be 13.3% without four-phonon scattering. Four-phonon collisions make 44% of the scattering of those that carry the heat.", "Half of the heat is carried by phonons below 49 cm⁻¹, and nine tenths below 281, in a spectrum that reaches 2155 and whose widest gap runs from 1335 to 2034. Half is carried by free paths of over 1.6 nm, in modes that hold 1.4% of the heat capacity. Half is carried by phonons that are faster than 1.9 km/s, and half by those that live longer than 0.76 ps. These medians follow whichever modes still carry the heat, so more scattering can raise them. Those figures are of the mean over directions. In the worst one, half of the heat is carried by modes that hold 0.87% of the heat capacity, and the carriers' velocities have a median component that way of 1.1 km/s, and their lifetimes a median of 0.90 ps. In the best, those are 0.43%, 2.1 km/s and 0.75 ps.", "By frequency, in steps of 50 cm⁻¹ from zero, the shares of the heat are 50, 30, 4, 2, 2, 4 and 5%, with 3% above 350. By branch, counted from the lowest at each wavevector, the first 6 carry 14, 13, 12, 9, 6 and 22%, and the other 90 together 24%.", "These are the 8 modes with the largest shares of the heat on this mesh of 175 wavevectors, each with its number of equivalent wavevectors, its frequency, speed and lifetime, and their joint share: branch 6 at q = (1/5, 0, 0), ×2, 49 cm⁻¹, 6.4 km/s, 2.1 ps, 5.9%; branch 6 at q = (1/5, 1/5, 0), ×4, 52 cm⁻¹, 5.5 km/s, 0.76 ps, 3.9%; branch 6 at q = (1/5, 0, 1/7), ×4, 50 cm⁻¹, 5.7 km/s, 0.76 ps, 3.5%; branch 6 at q = (1/5, 1/5, 1/7), ×8, 55 cm⁻¹, 3.9 km/s, 0.75 ps, 3.3%; branch 2 at q = (1/5, 0, 1/7), ×4, 32 cm⁻¹, 3.5 km/s, 1.8 ps, 3.0%; branch 1 at q = (0, 0, 1/7), ×2, 14 cm⁻¹, 1.7 km/s, 11 ps, 2.6%; branch 3 at q = (1/5, 0, 2/7), ×4, 48 cm⁻¹, 3.7 km/s, 1.4 ps, 2.3%; branch 2 at q = (1/5, 0, 0), ×2, 12 cm⁻¹, 1.7 km/s, 9.3 ps, 1.8%. The modes nearest Γ also stand for the longer waves that the mesh misses, so their shares, and those of the lowest frequencies, depend on the mesh. The four-phonon rates are sampled at random, so the lifetime and share of a mode that is scattered mostly that way can be far off.", "It would be 25% higher without four-phonon scattering, the same with one isotope of each element, and the same by relaxation times, which treat every collision as resisting the flow. Tunnelling between modes gives 76% of it, or 0.76 W/(m K), which is left out of the shares of the heat above. Our own correction for the longest sound waves, which phono3py's mesh samples poorly, gives 3% of the conductivity. In grains of 100 nm, whose walls scatter every phonon, it is 1.00 W/(m K), or 100% as much. That includes 0.76 W/(m K) of tunnelling, which was calculated again with the walls' scattering added to the modes' widths. Of the heat in those grains, tunnelling aside, half is carried below 50 cm⁻¹ and nine tenths below 284, and the lowest three branches carry 39%. With tunnelling, the conductivity within such a grain is 1.99 W/(m K) along a, 0.45 along b and 0.55 along c. Tunnelling isn't calculated again for the mean values without four-phonon scattering and with one isotope of each element, but is held at 0.76 W/(m K).", "By the fitted force constants, the lowest optical mode at Γ is 16 cm⁻¹, with 52% of its kinetic energy on N (30% on N2 and 22% on N1), 20% on C, 15% on Yb and 13% on Li; and the lowest mode of the waves that double the cell, at q = (1/2, 0, 0), is 19 cm⁻¹, moving the atoms mostly along c, with 70% of its kinetic energy on Yb and 22% on N (12% on N2 and 10% on N1). Under 40 cm⁻¹ the fit can be off by tens of cm⁻¹, and can hide a weak instability. A mode can be low because its atoms are heavy, so these shares needn't show which atom is held most loosely.", "At 300 K its phonons are strongly damped. Heat then also shifts their frequencies, which is left out, and can change the value by a third or more. The widths and the four-phonon share may be too high, and the conductivity too low, since the crystal has stiff bonds, with phonons up to 2155 cm⁻¹, and where such bonds swing, as in a molecular ion, this method can overstate four-phonon scattering.", "Its harmonic spectrum, by frozen waves, isn't settled, since shifts of the atoms by about 0.003 Å changed the energy or the moments by more than harmonic forces allow. So its stability isn't known, and the same may have spoilt the numbers here.", "The remaining notes are on the crystal's structure and ground state.", "Learned potentials relaxed some other structures of this formula and put them higher, and DFT didn't calculate them, so one may still be lower.", "The magnetic order is undecided, since the lowest states are too close to rank with confidence.", "The gap depends on the order: in r²SCAN and on the same k-points, another state, with opposed spins and no net moment, has a gap that is 0.09 eV wider.", "A distortion to a lower symmetry shifts atoms by up to 0.07 Å, which is averaged out in the structure that is given."]}, "run_times": {"this_property": ["Drawing of randomly displaced supercells: 4 s on 4 vCPUs (AMD EPYC).", "r²SCAN single point, 18 runs (spin-polarised): from 8.9 min (256 atoms, 2×2×2 k-mesh) to 30 min (320 atoms, 2×2×2 k-mesh) on 16 vCPUs (AMD EPYC), summing to 4.6 h.", "r²SCAN single point, 8 runs (320 atoms, spin-polarised): from 11 min (2×2×2 k-mesh) to 26 min (12 k-points) on 32 vCPUs (AMD EPYC), summing to 2.5 h.", "phono3py and FourPhonon, phonon Boltzmann transport with three-phonon scattering and randomly sampled four-phonon processes, after a fit of force constants to given forces (32 atoms, 175 three-phonon q-points): 7.2 min on 16 vCPUs (AMD EPYC).", "Together these used 156 vCPU-hours."]}}